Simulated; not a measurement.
{"formula": "YMn3Pd12", "space_group": "P4/mmm", "property": "magnetic ground state among collinear orders", "method": {"name": "r²SCAN", "program": "dft", "known_error": "On metals of V to Ni other than oxides and halides in our tests, it told rightly whether a magnet has a net moment or is an antiferromagnet in 82 of 96, made strong magnets' net moments 14% too large on average, and gave moments to 13 of 22 that have no magnetic order. Its competing phases and elements may have used any of our builds. Put on one zero, their energies agreed within 0.13 meV per atom in nine of ten, but about one magnetic run in fifty ended in another state."}, "notes": ["The moments are spins alone, and a site's is that within a sphere whose radius is about 0.4 of its atom's shortest bond.", "A label such as Mn1 counts that element's sites, in the structure's order.", "Plain r²SCAN's moments in the antiferromagnetic metals that we tested were about right where the measured ones are large, but 1 to 2 μB too high where those are about 2 μB or less. Plain r²SCAN also gives moments, small or large, to many metals that have no magnetic order."], "caution": "Some of these results are doubtful; see the notes after them.", "structure": {"cell": {"a": 3.963, "c": 15.742}, "sites": [["Y", "1a", 0, 0, 0], ["Mn", "1b", 0, 0, 0.5], ["Mn", "2g", 0, 0, 0.2576], ["Pd", "1c", 0.5, 0.5, 0], ["Pd", "1d", 0.5, 0.5, 0.5], ["Pd", "2h", 0.5, 0.5, 0.2567], ["Pd", "4i", 0, 0.5, 0.1355], ["Pd", "4i", 0, 0.5, 0.3789]], "relaxed_in": "r²SCAN", "starting_structure": "a calculated one from the Alexandria database"}, "values": {"magnetic_order": "antiferromagnetic", "kind_of_order_is_decided_in_this_method": false, "net_moment_μB_per_formula_unit": 0.0, "site_moments_μB": {"Mn1": [4.18, -4.18], "Mn2": [4.21, -4.21], "Pd2": [0.27, -0.27], "Pd3": [0.17, -0.17], "Pd4": [0.09, -0.09], "Pd5": [0.25, -0.25]}, "list_of_orders": [{"order": "the ground state's order (spins opposed in none of the Mn1–Mn2 pairs at 3.82 Å, none of the Mn1–Mn1 pairs at 3.96 Å and all of the Mn2–Mn2 pairs at 8.11 Å)", "energy_meV_per_magnetic_atom": -3.6}, {"order": "parallel spins", "energy_meV_per_magnetic_atom": 0}, {"order": "spins opposed in half of the Mn1–Mn2 pairs at 3.82 Å, none of the Mn1–Mn1 pairs at 3.96 Å and all of the Mn2–Mn2 pairs at 8.11 Å", "energy_meV_per_magnetic_atom": 5.9}, {"order": "spins opposed in all of the Mn1–Mn2 pairs at 3.82 Å, half of the Mn1–Mn1 pairs at 3.96 Å and none of the Mn2–Mn2 pairs at 8.11 Å", "energy_meV_per_magnetic_atom": 32}]}, "ground_state": {"method": "r²SCAN", "program": "dft", "energy_above_hull_meV_per_atom": 16}, "notes_on_the_results": {"notes": ["By their coarse meshes of k-points, the list's energies can be several meV off.", "The magnetic order is undecided, since the lowest states are too close to rank with confidence. One of them has a net moment of 14.6 μB per formula unit, and the values are for another. Spins are parallel out to 7.93 Å, and opposed in all of the Mn2–Mn2 pairs at 8.11 Å and in none at 8.60 Å. The spins form (001) layers 3.8 to 8.1 Å apart, three up and three down.", "This is the lowest state found from 15 collinear starts. The list's distances and energies, per Mn, are from rougher runs with fewer k-points, on the structure relaxed from parallel spins. With the full k-points, and relaxed only where that promised a gain, this state lies 2.6 meV per Mn below parallel spins. Relaxing this order promised next to no gain, so its structure is the one to which the parallel start relaxed. The list leaves out further states, from +7.0 up."]}}